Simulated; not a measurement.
{"formula": "Mn4TiS8", "space_group": "R-3m", "property": "magnetic ground state among collinear orders", "method": {"name": "r²SCAN", "program": "dft", "known_error": "On metals of V to Ni other than oxides and halides in our tests, it told rightly whether a magnet has a net moment or is an antiferromagnet in 82 of 96, made strong magnets' net moments 14% too large on average, and gave moments to 13 of 22 that have no magnetic order. Its competing phases and elements may have used any of our builds. Put on one zero, their energies agreed within 0.13 meV per atom in nine of ten, but about one magnetic run in fifty ended in another state."}, "notes": ["The moments are spins alone, and a site's is that within a sphere whose radius is about 0.4 of its atom's shortest bond.", "A label such as Mn1 counts that element's sites, in the structure's order.", "The polarisation is averaged over about 0.1 eV.", "Without a U, r²SCAN can turn an insulating sulfide or selenide with moments into a metal, as r²SCAN did GaV₄S₈ in our tests, though most such metals had no gap in HSE06 either.", "r²SCAN can give a metal moments that are too large, or that the real one lacks, and can choose the wrong order."], "caution": "Some of these results are doubtful; see the notes after them.", "structure": {"cell": {"a": 6.988, "c": 17.176}, "sites": [["Mn", "3a", 0, 0, 0], ["Mn", "9e", 0.5, 0, 0], ["Ti", "3b", 0, 0, 0.5], ["S", "6c", 0, 0, 0.2582], ["S", "18h", 0.1601, 0.8399, 0.5858]], "relaxed_in": "r²SCAN", "starting_structure": "a calculated one from the Alexandria database"}, "values": {"magnetic_order": "ferrimagnetic", "kind_of_order_is_decided_in_this_method": false, "net_moment_μB_per_formula_unit": 6.0, "magnetisation_T": 0.29, "site_moments_μB": {"Mn1": -4.24, "Mn2": 3.47, "Ti": 0.35, "S1": -0.1, "S2": -0.12}, "spin_polarisation_at_fermi_level_percent": 99, "whole_band_gap_of_the_insulating_spin_eV": 0.51, "list_of_orders": [{"order": "the ground state's order (spins opposed in all of the Mn1–Mn2 pairs at 3.51 Å, all of the Mn1–Ti pairs at 4.96 Å and all of the Mn1–Mn2 pairs at 6.07 Å)", "energy_meV_per_magnetic_atom": -1.9}, {"order": "parallel spins (0.6 μB on Ti)", "energy_meV_per_magnetic_atom": 0}, {"order": "spins opposed in 2/3 of the Mn1–Mn2 pairs at 3.51 Å and 2/3 at 6.07 Å (no moment on Ti)", "energy_meV_per_magnetic_atom": 8.7}]}, "ground_state": {"method": "r²SCAN", "program": "dft", "energy_above_hull_meV_per_atom": 71}, "notes_on_the_results": {"notes": ["By their coarse meshes of k-points, the list's energies can be several meV off.", "The magnetic order is undecided, since the lowest states are too close to rank with confidence. One of them has a net moment of 16.0 μB per formula unit, and the values are for another. Spins are opposed in all of the Mn1–Mn2 pairs at 3.49 Å and in none of the Mn2–Mn2 pairs at 3.49 Å. The pairs that S bridges at over 140° are Mn–S–Ti at 4.95 Å (176°), all opposed.", "This is the lowest state found from 19 collinear starts. The list's distances and energies, per Mn or Ti atom, are from rougher runs with fewer k-points, on the structure relaxed from parallel spins. With the two compared states relaxed and with the full k-points, this state lies 2.8 meV per Mn or Ti atom below parallel spins. The list leaves out further states, from +9.8 up.", "The Mn and Ti ions lie on a symmetry axis and, by a rough count from the net moment, may have their d level partly filled, and only parallel spins, which gained nothing by it, were started from a Jahn–Teller distortion that alternates from ion to ion. So r²SCAN could have missed a gap that needs such a distortion, or an order of the orbitals or charges.", "It is a half-metal, with its gap in the minority spin."]}}